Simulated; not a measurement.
{"step": "Ru(Me-amd)2* + O* → Ru(Me-amd)* + CH3NC(CH3)(O)NCH3*", "abbreviations": {"Me-amd": "N,N'-dimethylacetamidinate, C4H9N2"}, "face": "Ru(10-15)", "about": "Part of a network of reactions for the thermal atomic layer deposition of Ru on itself. The slab was cut from the crystal at rev-vdW-DF2's lattice (a = 2.711, c = 4.276 Å), and is 7.2 Å thick, with its lowest 50% of atoms held. It has narrow (0001) terraces, between steps of both close-packed sorts. In rev-vdW-DF2's tests of this slab with Cl, CO and an adatom, a finer k-mesh than the energies' moved an energy of adsorption by up to 0.01 eV (0.6%), a wider cell (where the site was the same) by 0.01 eV (0.6%), and more held layers by 0.13 eV (7.0%), where the percentages are of those energies' mean size.", "method": "Plane-wave PAW DFT in our DFT code. rev-vdW-DF2 made the structures and vibrations, from starts that learned potentials proposed, and r²SCAN+rVV10, optB88-vdW and RPBE are single points on those structures. optB88-vdW is close kin to rev-vdW-DF2, so their agreement shows little, and RPBE has no dispersion, so it binds large fragments too weakly. A star marks what is adsorbed. Each fragment is alone in its cell on a clean face, where a film that grows is crowded and rough. Energies are electronic, with no zero-point energy unless they say so. The slab is Ru100, with its lowest 50 atoms held, in a cell of 1.69 nm² by 25 Å, with a dipole correction. Its k-mesh is 2×2 shifted for structures and 2×2 shifted for energies, which are extrapolated from a Gaussian smearing of 0.2 eV. Each energy had a search for lower electronic states. rev-vdW-DF2's also tested for a magnet, and the other methods have spin only where it found one. Wavenumbers are with the slab held still, so by the reduced mass the stretch of a bond to one of its atoms is too low, by up to about half where that atom is much the lighter. Reactants and products are each at their lowest found, and apart, from runs that aren't among those timed here. Atoms count as bonded within 1.22 times the sum of their covalent radii plus 0.1 Å, and hollows of different stacking aren't told apart.", "search": "The learned potential PET-MAD began 32 scans, and refined the lowest, which it also tried at 24 other places. Another learned potential climbed from 32 copies of the lowest tops. A second search began from a low pose of Ru(Me-amd)2* that DFT had relaxed. DFT tried 2 of the lowest paths, and a lower one may exist. Moves between sites and conformers are taken to be faster than the step. One calculator jumped between all these structures, which is the likely cause of any warning on its trajectory's energy.", "known_errors": ["Against 15 barriers of small molecules on Ru, Rh, Ir and NiAl, derived from measurements (three are those of functionals that match molecular beams, one of them RPBE), the mean absolute error was 0.41 eV (46% of the mean size) in rev-vdW-DF2, 0.50 (55%) in r²SCAN+rVV10, 0.35 (39%) in optB88-vdW and 0.16 (18%) in RPBE. On average rev-vdW-DF2 put the 7 from the gas 0.56 eV (77%) too low, the 5 splittings on the surface 0.29 eV (31%) too low and the 3 recombinations 0.28 eV (22%) too high. In rev-vdW-DF2, 29 differences between them of over 0.2 eV (0.87 on average) were 58% off, and 86% had the right sign. So rev-vdW-DF2 missed our pass mark (0.2 eV and 25%, with differences under 50% off and 85% right in sign). RPBE met it. Trends between faces are barely tested. No measured case had a halogen, a precursor or a large ligand, or was on Mo or a silicide.", "In all 26 whole reactions that were checked against tabulated enthalpies (of metal halides, carbonyls and RuO₄), all four methods put the way from the gaseous precursor to the film too far uphill, by a mean 1.6 to 1.9 eV a molecule (47% to 57% of the mean size). Their spread doesn't show this error, and how it's shared among the steps is unknown.", "A random 162 steps were searched again on PET-MAD alone, about three times as hard and from another seed. In rev-vdW-DF2 its top was over 0.1 eV lower (about 14% of a typical barrier) in 24, and that much higher in 11. Only 10 of the lower ones were converged saddles that lead to the products, and those were at most 0.5 eV lower.", "As a test of the program alone, VASP made r²SCAN+rVV10 single points on the same structures for 1099 steps of smaller fragments without spin. Its barriers differed from our DFT code's by a mean 0.004 eV (0.6% of their mean size), and by at most 0.03."], "outcome": "The top is a saddle that was converged on DFT's forces, with a negative curvature along its mode. DFT relaxations from its two sides gave the structures before and after it. Those could stop at 0.05 eV/Å, so either may be a shelf and no true minimum. It's the highest point of a path of several stages, not all of which DFT followed.", "top_above_the_reactants_eV": {"rev-vdW-DF2": 2.1, "r²SCAN+rVV10": 1.99, "optB88-vdW": 2.12, "RPBE": 2.2, "range": "0.21 eV, 10% of their mean size (0.13 eV without RPBE)"}, "reaction_energy_eV": {"rev-vdW-DF2": 0.98, "r²SCAN+rVV10": 0.79, "optB88-vdW": 1.02, "RPBE": 1.4, "range": "0.61 eV, 58% of their mean size (0.23 eV without RPBE)", "signs": "agree"}, "rates": {"about": "By transition-state theory, at kT/h over the highest in free energy of the top and the two sides, with no tunnelling, diffusion or count of equivalent paths. Where two fragments meet, a constant is per site, and is to be multiplied by both coverages. The adsorbate's atoms vibrate harmonically on a rigid slab, with imaginary modes and those under 50 cm⁻¹ raised to that, which understates the entropy of what is loosely bound.", "°C": [200, 300, 400], "forward": {"rev-vdW-DF2_zero_point_change_to_the_top_eV": -0.02, "rev-vdW-DF2_prefactor_over_the_top_at_300_°C_per_s": "2.2e+12", "log10_rate_constant_per_s": {"rev-vdW-DF2": [-9.8, -5.9, -3.2], "r²SCAN+rVV10": [-8.6, -5.0, -2.4], "optB88-vdW": [-10.0, -6.1, -3.4], "RPBE": [-10.8, -6.8, -3.9], "range": [2.2, 1.8, 1.5], "range_without_RPBE": [1.4, 1.1, 1.0]}}, "backward": {"rev-vdW-DF2_zero_point_change_to_the_top_eV": -0.05, "rev-vdW-DF2_prefactor_over_the_top_at_300_°C_per_s": "2.2e+13", "log10_rate_constant_per_s": {"rev-vdW-DF2": [1.8, 3.9, 5.3], "r²SCAN+rVV10": [0.9, 3.1, 4.7], "optB88-vdW": [2.1, 4.1, 5.5], "RPBE": [5.3, 6.7, 7.8], "range": [4.4, 3.6, 3.1], "range_without_RPBE": [1.2, 1.0, 0.8]}}}, "in_rev-vdW-DF2": {"apart": {"Ru(Me-amd)2*": "Ru to 5 Ru; N to 2 Ru; C to 1 Ru; N to 1 Ru (×3)", "O*": "O to 2 Ru", "Ru(Me-amd)*": "Ru to 5 Ru; N to 1 Ru (×2)", "CH3NC(CH3)(O)NCH3*": "N to 2 Ru (×2); O to 1 Ru"}, "along_the_path": {"before": {"eV_against_the_top_on_the_structures_mesh": -0.8, "parting_Ru1–N27_Å": 2.1, "forming_C22–O32_Å": 1.47, "bonded": "Ru to 5 Ru; N to 1 Ru (×3); N to 2 Ru; O to 2 Ru"}, "top": {"eV_against_the_top_on_the_structures_mesh": 0.0, "parting_Ru1–N27_Å": 2.69, "forming_C22–O32_Å": 1.48, "bonded": "Ru to 5 Ru; N to 1 Ru (×3); N to 2 Ru; O to 2 Ru"}, "after": {"eV_against_the_top_on_the_structures_mesh": -0.11, "parting_Ru1–N27_Å": 3.1, "forming_C22–O32_Å": 1.48, "bonded": "Ru to 5 Ru; N to 1 Ru (×3); N to 2 Ru; O to 2 Ru"}}, "at_the_top": {"bonds_to_the_slab_Å": {"Ru1–Ru(s)": [2.45, 2.55, 2.56, 2.59, 2.65], "N6–Ru(s)": [2.2], "N12–Ru(s)": [2.11], "N21–Ru(s)": [2.08], "N27–Ru(s)": [2.11, 2.41], "O32–Ru(s)": [2.07, 2.14]}, "own_bonds_Å": {"Ru1–N6": 2.14, "C2–N6": 1.47, "N6–C7": 1.38, "C7–C8": 1.5, "C7–N12": 1.32, "N12–C13": 1.46, "C17–N21": 1.46, "N21–C22": 1.48, "C22–C23": 1.52, "C22–N27": 1.48, "N27–C28": 1.48, "C22–O32": 1.48}, "bader_charge_e": -1.32, "bader_charges_e": {"Ru1": 0.26, "C2": 0.3, "N6": -1.07, "C7": 0.97, "C8": 0.02, "N12": -1.11, "C13": 0.33, "C17": 0.32, "N21": -0.95, "C22": 0.95, "C23": 0.03, "N27": -0.97, "C28": 0.29, "O32": -0.92}, "work_function_eV": {"clean": 4.87, "with_it": 3.59}, "d_band_centre_of_the_bonded_atoms_when_clean_eV": -1.42, "largest_move_of_a_slab_atom_Å": 0.16, "wavenumbers_cm-1": "193i 39 60 80 89 95 104 109 124 143 145 150 178 204 220 224 231 234 248 255 258 287 299 322 336 346 348 387 407 423 474 497 516 527 567 607 607 691 726 790 794 938 1000 1007 1013 1029 1061 1066 1071 1072 1079 1094 1103 1105 1125 1128 1133 1199 1295 1346 1352 1368 1376 1382 1394 1395 1404 1406 1413 1418 1424 1428 1432 1436 1439 1451 1457 1517 2710 2858 2882 2889 2892 2919 2924 2927 2946 2950 2951 2958 2979 2996 3015 3036 3050 3066", "structure_Å": "Ru1 0.00 0.00 0.54; C2 -0.11 2.09 2.70; H3 0.21 3.12 2.94; H4 -0.34 1.57 3.64; H5 -1.02 2.16 2.10; N6 0.91 1.36 1.92; C7 2.11 1.06 2.53; C8 2.48 1.78 3.79; H9 2.18 2.83 3.72; H10 3.56 1.75 3.98; H11 1.97 1.35 4.67; N12 2.89 0.17 1.95; C13 4.15 -0.21 2.57; H14 4.48 -1.17 2.15; H15 4.06 -0.32 3.66; H16 4.95 0.52 2.34; C17 -4.37 0.82 2.48; H18 -4.76 1.71 1.93; H19 -5.22 0.29 2.94; H20 -3.74 1.25 3.29; N21 -3.58 0.01 1.56; C22 -3.12 -1.30 2.07; C23 -3.08 -1.44 3.58; H24 -4.08 -1.25 4.00; H25 -2.79 -2.46 3.86; H26 -2.37 -0.73 4.03; N27 -1.89 -1.72 1.37; C28 -0.79 -2.25 2.20; H29 0.07 -2.48 1.54; H30 -1.06 -3.20 2.70; H31 -0.45 -1.53 2.97; O32 -4.14 -2.23 1.55; Ru(s) -0.68 1.13 -1.53; Ru(s) 0.67 -1.37 -1.51; Ru(s) -1.93 -1.22 -0.68; Ru(s) 1.27 2.13 -0.11; Ru(s) 2.56 -0.25 -0.09; Ru(s) -4.60 -0.92 0.01; Ru(s) -3.07 -3.40 0.11"}}, "notes": ["Whatever has over nine atoms other than H is in a wider cell than the rest. Each energy is taken against its own cell's clean slab."], "run_times": ["a search for a fragment's poses with the learned potential PET-MAD (131 atoms): 1,958 s on 16 vCPUs (Intel Xeon).", "a search for a step's saddles with the learned potential PET-MAD, 2 runs (132 atoms): 3,551 to 6,079 s each on 16 vCPUs (AMD EPYC, Intel Xeon).", "rev-vdW-DF2 search for a saddle and its ends in our DFT code, with the learned potential PET-MAD choosing the steps, 2 runs (132 atoms): 1,780 to 3,124 s each on 16 vCPUs (AMD EPYC, Intel Xeon).", "rev-vdW-DF2 relaxation of a slab in our DFT code (100 atoms): 60 s on 16 vCPUs (AMD EPYC).", "rev-vdW-DF2 single point on a slab in our DFT code, with a search for lower electronic states, 3 runs (100 to 132 atoms): 44 to 722 s each on 16 vCPUs (AMD EPYC).", "r²SCAN+rVV10 single point on a slab in our DFT code, with a search for lower electronic states, 2 runs (100 to 132 atoms): 226 to 1,404 s each on 16 vCPUs (AMD EPYC, Intel Xeon).", "optB88-vdW single point on a slab in our DFT code, with a search for lower electronic states, 2 runs (100 to 132 atoms): 54 to 291 s each on 16 vCPUs (AMD EPYC, Intel Xeon).", "RPBE single point on a slab in our DFT code, with a search for lower electronic states, 2 runs (100 to 132 atoms): 59 to 65 s each on 16 vCPUs (AMD EPYC, Intel Xeon).", "searches for saddles and their ends with a learned potential, and not DFT (132 atoms): 67 s on one shared H100.", "rev-vdW-DF2 force constants of an adsorbate by finite differences in our DFT code, 6 runs (132 atoms): 1,055 to 3,923 s each on 16 vCPUs (AMD EPYC, Intel Xeon)."]}